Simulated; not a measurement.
{"formula": "Li3Sc3USe8", "space_group": "R-3m", "property": "electric field gradients and quadrupole couplings", "method": {"name": "r²SCAN", "program": "dft", "known_error": "In our tests on 74 crystals, none a known magnet or with a U, 83 quadrupole couplings lay typically 10% from the measured ones, but small ones can be far off, and in four salts with nearly degenerate d orbitals Fe's Mössbauer splittings were mostly 1.6 to 3 times too large."}, "notes": ["The gradients are for atoms at rest. Vzz is the tensor's principal value of largest size. A coupling is the size of eQVzz/h, for the isotope's tabulated quadrupole moment Q (Stone, IAEA, INDC(NDS)-0833, 2021). A site's number counts its element's sites in the structure's order.", "Spin–orbit coupling is left out, which can move the gradients at and beside U. In our tests it moved some heavy elements' by next to nothing, and Bi's in Bi₂Se₃ by over half.", "The remaining notes are on the crystal's structure and ground state.", "A partly filled 5f shell has several states in r²SCAN, and a calculation can end in one that is up to 0.1 eV per atom above the lowest, with another gap and another ranking of the magnetic orders.", "The ground state's moments on uranium are the spins alone, without the orbital moments that spin–orbit coupling brings. The real moments on uranium, and their order, may be quite different, or they may vanish.", "r²SCAN puts the filled 5f levels of uranium too high and the empty ones too low, so the real gap may be much wider than r²SCAN's.", "r²SCAN can choose the wrong magnetic order, or give one to a crystal that really has none."], "caution": "Some of these results are doubtful; see the notes after them.", "structure": {"cell": {"a": 7.846, "c": 19.266}, "sites": [["Li", "9d", 0.5, 0, 0.5], ["Sc", "9e", 0.5, 0, 0], ["U", "3a", 0, 0, 0], ["Se", "6c", 0, 0, 0.2533], ["Se", "18h", 0.1607, 0.8393, 0.5857]], "relaxed_in": "r²SCAN", "starting_structure": "a calculated one from the Alexandria database"}, "values": {"sites": {"Li": {"Vzz_1e21_V_per_m2": 0.017, "asymmetry": 0.79, "isotope": "7Li", "quadrupole_coupling_size_MHz": 0.016, "highest_NQR_line_MHz": 0.009}, "Sc": {"Vzz_1e21_V_per_m2": 0.56, "asymmetry": 0.53, "Vzz_axis": "towards a neighbouring Se", "isotope": "45Sc", "quadrupole_coupling_size_MHz": 2.97, "highest_NQR_line_MHz": 0.618}, "U": {"Vzz_1e21_V_per_m2": null}, "Se1": {"Vzz_1e21_V_per_m2": -1.13, "asymmetry": 0.31}, "Se2": {"Vzz_1e21_V_per_m2": -6.22, "asymmetry": 0.34}}}, "ground_state": {"method": "r²SCAN", "program": "dft", "energy_above_hull_meV_per_atom": 29, "magnetic_order": "antiferromagnetic", "kind_of_order_is_decided_in_this_method": false}, "notes_on_the_results": {"notes": ["In 10²¹ V/m², Vzz comes out as +6.24 (asymmetry 0.86) at U. That isn't given as a value, since the f shell may be partly filled, and this calculation can't be relied on for which of its orbitals are filled.", "The gradients are those of the magnetic state, whose order, uneven filling of the orbitals or slight distortion can give a site a gradient or an asymmetry that the structure's symmetry forbids. Where it makes a site's atoms differ, the largest is given. Vzz runs from +0.54 to +0.56 at Sc. An NQR line leaves out the hyperfine field of that order, which would split it.", "Where the asymmetry is near 1, Vzz's sign and axis say little.", "The remaining notes are on the crystal's structure and ground state.", "The magnetic order is undecided, since the lowest states are too close to rank with confidence.", "A distortion to a lower symmetry strains the crystal by up to 0.3%, which is averaged out in the structure that is given.", "The ground state's band edges weren't searched for again with spin–orbit coupling, so its gap with that may be too wide."]}, "run_times": {"this_property": ["r²SCAN single point with electric field gradients (30 atoms, 64 k-points, spin-polarised): 12 min on 16 vCPUs (Intel Xeon)."]}}